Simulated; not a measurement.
{"formula": "MnGa2SeS3", "space_group": "P1", "property": "orbital make-up of the electronic states", "method": {"name": "r²SCAN, with Löwdin's projections of the states", "program": "our DFT code", "known_error": "In our tests on 61 crystals, our DFT code and VASP agreed within 0.05 eV on a centre and 1 point on a share nine times in ten, but another choice of orbitals often changes a share by 10 to 60% of itself, and typically moves a centre by 0.1 eV, or by 0.3 for an early metal's d and 0.7 for a metal's p."}, "notes": ["Our DFT code projects the states on free atoms' orbitals, made orthogonal by Löwdin's method, and our own script averages over energy, so counts and shares are approximate.", "A shell's centre is the mean energy of the middle 80% of its filled states, over all its element's atoms, and its marks are the means around their 10% and 90% points. Its count includes its share of the bonds, so a formally empty shell has one too.", "The shares of the highest filled and the lowest empty state are means over any states that are degenerate with them. Those within 0.3 eV can differ, since a flatter band nearby can outweigh that state.", "The rest of the states lies in shells that aren't named, such as most elements' outer s, or in no orbital, as between the atoms. Most metals' empty p shells aren't projected on, so their neighbours' counts and shares take in part of that weight.", "These states are calculated without spin–orbit coupling, which would split Se 4p.", "The remaining notes are on the crystal's structure and ground state.", "r²SCAN can choose the wrong magnetic order, or give one to a crystal that really has none."], "caution": "The crystal's structure or ground state is in some doubt; see the notes after the results.", "values": {"filled_shells": {"Mn 3d": {"electrons_per_atom": 5.3, "centre_eV": -2.43, "lower_mark_eV": -3.8, "upper_mark_eV": -0.6}, "Ga 4s": {"electrons_per_atom": 1.0, "centre_eV": -7.58, "lower_mark_eV": -13.4, "upper_mark_eV": -4.4}, "Ga 4p": {"electrons_per_atom": 1.7, "centre_eV": null, "lower_mark_eV": null, "upper_mark_eV": -1.8}, "Se 4p": {"electrons_per_atom": 4.6, "centre_eV": -2.21, "lower_mark_eV": -5.0, "upper_mark_eV": -0.5}, "S 3p": {"electrons_per_atom": 4.7, "centre_eV": -2.65, "lower_mark_eV": -5.5, "upper_mark_eV": -0.7}}, "shares_within_0.3_eV_of_the_valence_band_top_percent": {"S 3p": 47, "Se 4p": 26, "Mn 3d": 21, "Ga 4p": 2, "the rest": 3}, "shares_within_0.3_eV_of_the_conduction_band_bottom_percent": {"Mn 3d": 61, "Ga 4s": 13, "S 3p": 7, "Ga 4p": 5, "Se 4p": 3, "the rest": 11}, "shares_of_the_highest_filled_state_percent": {"S 3p": 52, "Se 4p": 24, "Mn 3d": 18, "Ga 4p": 3, "the rest": 3}, "shares_of_the_lowest_empty_state_percent": {"Mn 3d": 58, "Ga 4s": 17, "S 3p": 9, "Se 4p": 5, "Ga 4p": 2, "the rest": 9}}, "structure": {"cell": {"a": 5.486, "b": 5.558, "c": 6.459, "alpha": 114.55, "beta": 114.6, "gamma": 90.58}, "sites": [["Mn", "1a", 0, 0, 0], ["Ga", "1a", 0.2323, 0.7448, 0.4866], ["Ga", "1a", 0.4854, 0.5056, 0.9913], ["Se", "1a", 0.6044, 0.1344, 0.7164], ["S", "1a", 0.1189, 0.6152, 0.7336], ["S", "1a", 0.3742, 0.3959, 0.2507], ["S", "1a", 0.8583, 0.8654, 0.2509]], "relaxed_in": "r²SCAN", "starting_structure": "a calculated one from the Open Quantum Materials Database"}, "ground_state": {"method": "r²SCAN", "program": "our DFT code", "energy_above_hull_meV_per_atom": 3, "magnetic_order": "antiferromagnetic"}, "notes_on_the_results": {"notes": ["Part of Ga 4p lies far down, among the s bands, which pull its lower mark down to −12.8 eV, and can pull its centre too, which comes out at −6.03 eV, so neither is given as a value.", "Energies are from the valence-band top, and states are counted down to −12 eV, or −17 for Ga 4s, Ga 4p, Se 4p and S 3p. A shell may have gaps between its marks, so its centre is a mean and needn't be a level. Weight in a distant band can pull a mark far out, and the centre too.", "The remaining notes are on the crystal's structure and ground state.", "Without a U, the gap in r²SCAN of a compound with moments on an open d shell can be several times too narrow."]}, "run_times": {"this_property": ["Our DFT code, r²SCAN single point with density of states (14 atoms, 75 k-points, 720-point k-mesh for the density of states, spin-polarised): 3.3 min on 16 vCPUs (AMD EPYC)."]}}